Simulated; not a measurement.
{"formula": "PaSnCl6", "space_group": "R-3", "property": "Bader charges", "method": {"name": "r²SCAN+rVV10, with Bader's analysis of the density", "program": "our DFT code", "known_error": "In our tests on over 100 crystals, our DFT code's and VASP's mean charges of an element differed by 0.01 e in the median, and by about 0.3 e at most, in perchlorates, where our DFT code's match a calculation with all the electrons."}, "notes": ["A Bader charge is not an oxidation state: in a salt it's usually smaller, and in an alloy it also counts how the atoms share the space.", "Our own script averages the atoms' charges, and gives any maximum of the density on a bond between two like atoms of a non-metal or metalloid to those atoms.", "The values leave out spin–orbit coupling.", "The remaining notes are on the crystal's structure and ground state.", "Few compounds of Pa have been made, so a missing competing phase is likelier than usual.", "A partly filled 5f shell has several states in r²SCAN, and a calculation can end in one that is up to 0.1 eV per atom above the lowest, with another gap and another ranking of the magnetic orders.", "r²SCAN puts the filled 5f levels of protactinium too high and the empty ones too low, so the real gap may be much wider than r²SCAN's, as it was by 1.5 to 2 eV in our tests of three dioxides.", "With spin–orbit coupling a gap in r²SCAN+rVV10 is usually too narrow, so it needn't be nearer the real one than the gap without.", "r²SCAN+rVV10 can choose the wrong magnetic order, or give one to a crystal that really has none."], "caution": "The crystal's structure or ground state is in some doubt; see the notes after the results.", "values": {"mean_charges_e": {"Pa": 2.5, "Sn": 1.41, "Cl": -0.65}, "mean_basin_volumes_Å3": {"Pa": 19.7, "Sn": 22.0, "Cl": 32.3}}, "structure": {"cell": {"a": 6.614, "c": 18.759}, "sites": [["Pa", "3a", 0, 0, 0], ["Sn", "3b", 0, 0, 0.5], ["Cl", "18f", -0.0212, 0.3171, 0.0814]], "relaxed_in": "r²SCAN+rVV10", "starting_structure": "a calculated one from the Alexandria database"}, "ground_state": {"method": "r²SCAN+rVV10", "program": "our DFT code", "energy_above_hull_meV_per_atom": 40, "magnetic_order": "ferromagnetic", "kind_of_order_is_decided_in_this_method": false}, "notes_on_the_results": {"notes": ["The remaining notes are on the crystal's structure and ground state.", "The ground state's moments on protactinium are the spins alone, without the orbital moments that spin–orbit coupling brings. The real moments on protactinium, and their order, may be quite different, or they may vanish.", "The magnetic order is undecided, since the lowest states are too close to rank with confidence.", "The gap depends on the order: in r²SCAN+rVV10 and on the same k-points, another state, with opposed spins and no net moment, has a gap that is 0.10 eV wider."]}, "run_times": {"this_property": ["Our DFT code, r²SCAN+rVV10 single point with Bader charges (8 atoms, 196 k-points, spin-polarised): 10 s on 16 vCPUs (AMD EPYC)."]}}